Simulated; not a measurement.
{"property": "capture of carriers at a defect's level", "host": "monoclinic HfO₂", "formula": "HfO2", "space_group": "P2_1/c", "defect": "Ba on a site of Hf next to Ba on a site of Hf", "symbol": "Ba_Hf–Ba_Hf", "level": "(-2/-3)", "series": ["Capture at the levels of Ba_Hf–Ba_Hf in monoclinic HfO₂", "Capture at the (-2/-3) level of Ba_Hf in monoclinic HfO₂, alone and with a neighbouring defect"], "method": "Every value is calculated by DFT, and not measured, in our plane-wave PAW DFT code. Each is under its method's name: the screened hybrid HSE06; DD-r²SCAN, which is r²SCAN with a share of 1/ε∞ = 0.22 of unscreened exact exchange; the middle-range hybrid HISS; or plain r²SCAN, whose gap is too narrow. The cell has 144 sites, on r²SCAN's lattice, with one mean-value k-point and smooth cutoffs centred on 510 eV (HSE06 and HISS) and 540 eV (DD-r²SCAN and r²SCAN). Each charge's start came from a search of many sites, shapes and spins in r²SCAN and HSE06, on an earlier build. HSE06 relaxed those starts. To find two states that a downhill path joins, one charge's structure is then given the other charge and relaxed. Each method relaxed both states at those spins, and followed each along the line through the minima, with closed shells kept unpolarised. Lower electronic states were searched for at both minima's structures, and not at the other points. The points take a looser SCF tolerance than the default, which moved a test's energy by under 0.2 meV. Where the carrier leaves its orbital on the defect, the difference of the two curves is extended as a straight line. Levels have Kumagai and Oba's correction (Phys. Rev. B 89, 195205), and count from that method's own band edges. The ions beyond the cell are added, as a second vibration that a point charge displaces, to the relaxation energies, Huang–Rhys factors, light, barriers and cross-sections. Cross-sections follow Alkauskas, Yan and Van de Walle (Phys. Rev. B 90, 075202), on each method's anharmonic curves. All take HSE06's electron–phonon coupling with the bands within 26 meV of the edge, uncorrected for the cell's charge, and a point charge's Sommerfeld factor at HSE06's harmonic mean mass. That analysis is by our own code. There is no spin–orbit coupling, dispersion term, vibrational entropy or narrowing of the gap by vibrations.", "lab_check": {"result": "This kind missed most of the marks that were set before it was compared with measurements. Only its levels passed. The figures are HSE06's, mostly for Si, Ge and GaN, and no gate oxide or silicon nitride was checked.", "levels": "Passed in HSE06 and DD-r²SCAN, and missed in the other two. 55 of 57 were found, and missed by 0.13 eV on average (10% of the gap), and by up to 0.67. DD-r²SCAN's missed by 0.13, HISS's by 0.18 and r²SCAN's by 0.28. Differences within a host missed by 0.14 eV, which is 90% of their mean size, though those over 0.2 eV had the right sign in 93% of pairs. The only three in oxides (Ga₂O₃ and ZnO) were all about 0.4 eV too shallow (34 to 71% of their depth). HSE06's gaps of GaN and AlN are 8% too narrow, and the other hybrids' 5 to 16% too wide. Oxides' gaps may be further off.", "relaxation_energies": "Missed. 20 were too large by 0.17 eV on average (53% of the measured mean), as an offset and not a factor, and the other hybrids' were larger still. In GaN about 0.07 eV of that comes from how the measured ones are defined. Changes within a host were good to 28%, and those over 0.1 eV had the right sign in 96% of pairs. Ten phonon energies were 37% too low, largely as they leave out the ions beyond the cell.", "light": "Missed. All 16 energies were too low, by 0.45 eV on average (17%; DD-r²SCAN's missed by 12% and HISS's by 11%) and by up to 1.3 in ZnO, though changes over 0.2 eV within a host all had the right sign. Ten widths in GaN were within 11% on average, but their order was unreliable.", "cross_sections": "Missed badly. 30 of 44 got a value. The 16 that release under three times their relaxation energy were off by a median factor of 10, and by up to 10⁵. The other 14 were off by a median factor of about 6,000, and by up to 10¹⁰ or more, nearly all too low, as were all 7 at attractive centres.", "barriers": "Missed. The cross-sections' own had a value for only 11, which missed by 0.02 eV on average, or as much as their size. Of the 16 classical barriers on the curves, 8 were under 0.1 eV, and the rest were 0.12 to 2.3 eV. So a high barrier or a small cross-section here doesn't show that the real capture is slow."}, "known_error": "A random sample, of 69 levels of 25 defects, was repeated in HSE06 in a cell about twice as large, at one k-point. In gaps over 2 eV the levels moved by 0.3% of the gap on average, the relaxation energies by 1.5% of their mean and the barriers by 5% of theirs. In narrower gaps those were 1.3%, 7% and 27%, the last mostly in a few cases. Cross-sections typically moved under twofold, but at worst by over 10⁵ (in Ge). By the later, fuller set of those repeats, about one in nine distances between the minima, and one in seven Huang–Rhys factors, moved by 10% or more. Searching 26 crossings in all coordinates changed their barriers by about 20% of their mean, and lowered 5 by over 0.1 eV. In a small cell, VASP's HSE06 repeated 172 sums of the two relaxation energies to 0.3% of their mean in the wider gaps, and to 0.5% in the narrower. In one more it ended in another electronic state, and was 55% higher. A barrier that rests on an extended curve is rough. Searching 61 defects again, with three times the random moves, found a lower state at 7 of their 183 stable charges (4%).", "definitions": "Q is the mass-weighted distance along the straight line from the higher charge's minimum (x = 0) to the lower's (x = 1). A charge's relaxation energy is its energy at the other's structure above its own minimum. Its phonon energy is from the cell's curvature along Q about that minimum, and its Huang–Rhys factor counts the phonons in its relaxation. A barrier on the curves is the least classical energy at which the two states meet, with the carrier at its band's edge. Tunnelling or a crossing off the line can make a real activation energy far lower, and a repulsive centre's field adds to it. Marcus's is (released − λ)²/4λ, for the mean relaxation energy λ, where the two are within twofold. A capture is inverted if it releases more than the final charge's relaxation energy. Light's energies are vertical ones, between the level and that band's edge. They're given where they lie in the gap and both charges keep the carrier on the defect, and don't show that it glows. A width is at half height, for a Gaussian. It takes one vibration along the line for all those in the cell, and so is narrower than they would give wherever soft and stiff ones both take part. A cross-section is for direct capture by many phonons alone, into one final structure, and is the coefficient over √(3kT/m), with the density-of-states mass. It leaves out capture through excited or hydrogen-like states, other vibrations, Auger capture and light, so a real one can be far larger. The carrier is taken to be in its band, though many oxides trap holes by themselves. A host's atom between the sites, with an empty site beside it, has sometimes just swung aside by about 1 Å, with its bonds whole. A small v is a vacancy.", "notes_with_values_in_HSE06_unless_they_name_another_method": ["In this host HSE06 traps a hole with no defect, about 0.11 eV from its band's edge. So a defect binds one only by as much as its level is deeper than that.", "Some of these results are doubtful; see the notes after them."], "band_gap_eV": {"HSE06": 5.72, "DD-r²SCAN": 6.58, "HISS": 6.58, "r²SCAN": 4.59}, "level_above_valence_band_eV": {"HSE06": 2.34, "DD-r²SCAN": 2.62, "HISS": 2.93, "r²SCAN": 1.33}, "distance_between_the_minima_u½Å": {"HSE06": 3.99, "DD-r²SCAN": 4.06, "HISS": 4.11, "r²SCAN": 4.15}, "longest_move_of_an_atom_Å": {"HSE06": 0.57, "DD-r²SCAN": 0.61, "HISS": 0.63, "r²SCAN": 0.62}, "part_of_each_relaxation_energy_from_ions_beyond_the_cell_eV": 0.28, "states": [{"charge": -2, "net_spin_μB": 0, "structure_in_HSE06": "One O lies between the sites, with 1 O at 1.45 Å, 2 Hf at 2.15 to 2.27 Å and 1 Ba at 2.58 Å. One Ba lies 0.37 Å from a 7-fold site of Hf, with 7 O at 2.34 to 3.33 Å. One Ba lies on a 7-fold site of Hf, with 7 O at 2.37 to 2.65 Å. One O lies between the sites, with 3 Hf at 1.99 to 2.56 Å, 4 O at 2.45 to 2.57 Å and 2 Ba at 2.46 to 2.65 Å. A 3-fold site of O is empty, 3.88 Å from the O, 1.73 Å from the Ba and 2.12 Å from the Ba. A 3-fold site of O is empty, 1.63 Å from the O, 2.25 Å from the Ba and 1.88 Å from the Ba. The two empty sites are 2.57 Å apart.", "relaxation_is_a_rough_one_from_an_extended_curve_in": "r²SCAN", "relaxation_energy_eV": {"HSE06": 2.55, "DD-r²SCAN": 2.69, "HISS": 3.25, "r²SCAN": 1.61}, "phonon_energy_meV": {"HSE06": 61, "DD-r²SCAN": 60, "HISS": 65, "r²SCAN": 54}, "Huang_Rhys_factor": {"HSE06": 41.0, "DD-r²SCAN": 43.0, "HISS": 49.0, "r²SCAN": 28.0}}, {"charge": -3, "net_spin_μB": 1, "structure_in_HSE06": "One O lies between the sites, with 2 Hf at 2.06 to 2.33 Å, 3 O at 2.11 to 2.66 Å and 1 Ba at 2.52 Å. One Ba lies 0.33 Å from a 7-fold site of Hf, with 7 O at 2.36 to 3.14 Å. One Ba lies on a 7-fold site of Hf, with 7 O at 2.38 to 2.65 Å and 1 Ba at 3.07 Å. One O lies between the sites, with 3 Hf at 1.98 to 2.60 Å, 3 O at 2.47 to 2.57 Å and 2 Ba at 2.47 to 2.65 Å. A 3-fold site of O is empty, 3.51 Å from the O, 1.74 Å from the Ba and 2.15 Å from the Ba. A 3-fold site of O is empty, 1.33 Å from the O, 2.19 Å from the Ba and 1.90 Å from the Ba. The two empty sites are 2.57 Å apart.", "relaxation_is_a_rough_one_from_an_extended_curve_in": "HSE06, HISS and r²SCAN", "relaxation_energy_eV": {"HSE06": 4.17, "DD-r²SCAN": 4.2, "HISS": 4.63, "r²SCAN": 3.83}, "phonon_energy_meV": {"HSE06": 34, "DD-r²SCAN": 33, "HISS": 32, "r²SCAN": 30}, "Huang_Rhys_factor": {"HSE06": 120.0, "DD-r²SCAN": 120.0, "HISS": 140.0, "r²SCAN": 120.0}}], "electron_capture": {"reaction": "Ba_Hf–Ba_Hf(-2) + e⁻ → Ba_Hf–Ba_Hf(-3)", "centre": "repulsive", "energy_released_eV": {"HSE06": 3.38, "DD-r²SCAN": 3.96, "HISS": 3.64, "r²SCAN": 3.25}, "barrier_rests_on_an_extended_curve_in": "HSE06, DD-r²SCAN, HISS and r²SCAN", "barrier_on_the_curves_eV": {"HSE06": 0.04, "DD-r²SCAN": 0.01, "HISS": 0.06, "r²SCAN": 0.02}, "Marcus's_barrier_eV": {"HSE06": 0.0, "DD-r²SCAN": 0.02, "HISS": 0.01}, "no_cross_section": "No usable electron–phonon coupling was obtained."}, "hole_capture": {"reaction": "Ba_Hf–Ba_Hf(-3) + h⁺ → Ba_Hf–Ba_Hf(-2)", "centre": "attractive", "energy_released_eV": {"HSE06": 2.34, "DD-r²SCAN": 2.62, "HISS": 2.93, "r²SCAN": 1.33}, "barrier_rests_on_an_extended_curve_in": "r²SCAN", "barrier_on_the_curves_eV": {"HSE06": 0.02, "DD-r²SCAN": 0.0, "HISS": 0.02, "r²SCAN": 0.04}, "Marcus's_barrier_eV": {"HSE06": 0.08, "DD-r²SCAN": 0.05, "HISS": 0.06}, "no_cross_section": "No usable electron–phonon coupling was obtained."}, "agreement_between_methods": {"the_level_lies": {"in the gap's lower half": "HSE06, DD-r²SCAN, HISS and r²SCAN"}, "the_lower_barrier_on_the_curves_is": {"neither, within 0.05 eV or both too high": "HSE06, DD-r²SCAN, HISS and r²SCAN"}, "the_electron's_capture_is": {"not inverted": "HSE06, DD-r²SCAN, HISS and r²SCAN"}, "the_hole's_capture_is": {"not inverted": "HSE06, DD-r²SCAN, HISS and r²SCAN"}, "range_of_λ_among_the_hybrids_as_percent_of_its_mean": 16}, "atoms_in_HSE06": {"orbital_that_takes_the_carrier": "By Löwdin's projections at x = 0.4 and one k-point, which can make like atoms differ, it has 46% on O1 (mostly p) and 41% on O3 (mostly p), and 1% on the half of the atoms that is furthest from the defect.", "bonds_and_near_distances_that_change_most_Å_from_-2_to_-3": ["O3–O1 1.447 → 2.107", "O1–Ba1 3.691 → 3.136", "Hf5–O1 3.438 → 2.982", "Hf3–O10 2.147 → 2.277", "Hf4–O3 2.199 → 2.098", "Hf2–O1 2.154 → 2.062"], "columns": "atom | place at x = 0, in Å from the defect's middle | move to x = 1, in Å | moments at x = 0 and 1, in μB | Bader charges likewise", "nearest_atoms": ["O1 | -0.99 -0.78 2.29 | -0.25 0.24 -0.45 | 0.00 0.56 | -0.72 -1.01", "Ba1 | -1.10 0.08 -1.30 | -0.01 -0.03 0.06 | 0.00 0.01 | 1.52 1.53", "Ba2 | 1.02 0.10 0.92 | 0.01 0.01 0.04 | 0.00 0.01 | 1.53 1.52", "O2 | 1.29 0.51 -1.68 | -0.01 0.01 0.03 | 0.00 0.00 | -1.37 -1.37", "O3 | -1.07 -1.75 3.36 | -0.07 -0.13 0.10 | 0.00 0.36 | -0.76 -1.15", "Hf1 | 1.72 2.45 -1.74 | 0.00 0.00 0.00 | 0.00 0.00 | 2.71 2.71", "Hf2 | -1.96 -2.51 1.46 | 0.01 0.07 0.04 | 0.00 0.00 | 2.71 2.72", "Hf3 | -2.27 -0.07 4.02 | 0.07 -0.07 -0.10 | 0.00 0.00 | 2.76 2.77", "O4 | -2.17 1.48 -2.84 | 0.02 -0.01 0.02 | 0.00 0.00 | -1.39 -1.39", "O5 | -0.14 2.01 1.69 | 0.06 0.08 -0.04 | 0.00 0.00 | -1.36 -1.35", "O6 | -0.18 -2.05 -1.85 | 0.01 0.00 -0.01 | 0.00 0.00 | -1.35 -1.35", "O7 | 1.94 -1.39 2.54 | 0.00 0.00 0.03 | 0.00 0.00 | -1.39 -1.39", "O8 | 3.33 1.34 -2.77 | 0.00 0.00 0.00 | 0.00 0.00 | -1.40 -1.40", "O9 | -2.89 -1.38 -0.04 | -0.09 -0.02 -0.02 | 0.00 0.01 | -1.41 -1.40", "Hf4 | 0.84 -2.81 3.60 | -0.09 0.04 0.00 | 0.00 0.01 | 2.75 2.75", "Hf5 | -4.00 0.25 0.99 | 0.01 -0.01 0.01 | 0.00 0.00 | 2.77 2.77", "O10 | -3.29 1.39 5.22 | 0.01 0.00 -0.01 | 0.00 0.00 | -1.41 -1.41"]}, "curves_in_HSE06": {"columns": "x | Q in u½Å | the cell's energy in eV above its own minimum, of Ba_Hf–Ba_Hf(-2) | of Ba_Hf–Ba_Hf(-3). Brackets mark a point that the curve leaves out, as one charge's electrons are changing their state there or before it, and a dash one that wasn't obtained.", "points": ["-0.48 | -1.92 | 2.655 | –", "-0.38 | -1.51 | 1.445 | –", "-0.27 | -1.07 | 0.634 | –", "-0.17 | -0.67 | 0.224 | (4.083)", "0.00 | 0.00 | 0.000 | (3.696)", "0.20 | 0.80 | 0.221 | 2.299", "0.40 | 1.59 | 0.727 | 1.137", "0.60 | 2.39 | 1.337 | 0.441", "0.80 | 3.19 | 1.886 | 0.096", "1.00 | 3.99 | 2.267 | 0.000", "1.23 | 4.92 | 2.556 | 0.100", "1.59 | 6.34 | (2.890) | 0.514", "2.06 | 8.20 | – | 1.462", "2.40 | 9.59 | – | 2.710"]}, "host_crystal": {"primitive_cell_Å": ["5.1136 0.0000 -0.0068", "0.0000 5.1816 0.0000", "-0.8647 0.0000 5.2237"], "supercell_matrix": [[-1, 2, -1], [1, 2, 1], [2, -1, -1]], "nearest_image_Å": 12.4, "means_over_directions_in_r²SCAN": {"optical_permittivity": 4.55, "static_permittivity": 17.6, "mean_longitudinal_optical_phonon_meV": 83}, "masses_of_one_band_and_valley_in_HSE06": {"electron": {"density_of_states": 1.6, "harmonic_mean": 1.3}, "hole": {"density_of_states": 3.1, "harmonic_mean": 2.7}}}, "notes_on_the_results": {"notes_with_values_in_HSE06_unless_they_name_another_method": ["This Ba_Hf–Ba_Hf(-2) lies 0.04 eV above the lowest that was found at that charge, which is no longer the defect as it's named. The level between the two charges' lowest states is at 2.38 eV from the valence band's edge.", "At the other charge's structure Ba_Hf–Ba_Hf(-2) has a lower electronic state than the one whose values are given: by 0.68 eV in HSE06 (net spin 0 μB), 0.92 eV in DD-r²SCAN (net spin 0 μB) and 1.12 eV in HISS (net spin 0 μB).", "Ba_Hf–Ba_Hf(-3) is never the lowest charge if another defect of the same atoms counts at -2 (a negative U), by at least 0.27 eV: -2 and -4 are equal at 2.11 eV from the valence band's edge.", "When the lowest Ba_Hf–Ba_Hf(-2) was given an electron, it relaxed to a state 3.37 eV above the lowest Ba_Hf–Ba_Hf(-3).", "In DD-r²SCAN the carrier changes its orbital on the defect between the minima. The curves keep to one orbital, so barriers beyond that change are less sure.", "In DD-r²SCAN, HISS and r²SCAN an atom moves by over 0.6 Å, so one straight vibration describes the change only roughly."]}, "run_times": ["HSE06 relaxation and search for lower electronic states in our DFT code, 4 runs (144 atoms): 32 to 44 s each on one H100.", "HSE06 in our DFT code: both charges' relaxations, the points of both curves, and the searches for lower electronic states (144 atoms): 258 s on one H100.", "HSE06 relaxation of the perfect supercell, and band edges in the primitive cell, in our DFT code (144 atoms): 19 s on one H200.", "HSE06 electron–phonon couplings with the band edges in our DFT code (144 atoms): 73 s on one H100.", "DD-r²SCAN in our DFT code: both charges' relaxations, the points of both curves, and the searches for lower electronic states (144 atoms): 372 s on one H100.", "DD-r²SCAN relaxation of the perfect supercell, and band edges in the primitive cell, in our DFT code (144 atoms): 17 s on one H200.", "HISS in our DFT code: both charges' relaxations, the points of both curves, and the searches for lower electronic states (144 atoms): 358 s on one H100.", "HISS relaxation of the perfect supercell, and band edges in the primitive cell, in our DFT code (144 atoms): 49 s on one H200.", "r²SCAN in our DFT code: both charges' relaxations, the points of both curves, and the searches for lower electronic states (144 atoms): 1,606 s on 32 vCPUs (AMD EPYC 9755).", "r²SCAN relaxation of the perfect supercell, and band edges in the primitive cell, in our DFT code (144 atoms): 20 s on 32 vCPUs (AMD EPYC)."]}